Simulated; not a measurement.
{"formula": "Cd2OTe", "space_group": "I-42d", "property": "Raman spectrum", "method": {"name": "harmonic modes at Γ, from force constants, Born charges and Raman tensors by perturbation theory in r²SCAN, with Placzek's formula for a powder's areas at 532 nm and 300 K, off resonance", "program": "The DFT code, with our own scripts for the modes, their symmetries and their areas", "known_error": "In our tests on 40 insulators, half of 110 measured Raman lines were met within 1.4%, and nine in ten within 7%."}, "notes": ["Strongest means of largest area. Widths aren't calculated, and a narrow line may stand taller.", "Only a few kinds of bond are examined in naming a mode's motion, so it may also stretch others.", "Stability away from Γ wasn't calculated.", "The remaining notes are on the crystal's structure and ground state.", "The gap of an oxide of Zn, Cd, In or tetravalent Sn in r²SCAN is often half the real one."], "caution": "Some of these results are doubtful; see the notes after them.", "values": {"lines_allowed_by_symmetry": 13, "strongest_line_cm-1": null, "strongest_line_percent_of_area": null, "strongest_line_efficiency_1e-9_per_cm_per_sr": null, "total_efficiency_1e-9_per_cm_per_sr": null, "lines": [{"frequency_cm-1": 42, "symmetry": "E", "area_percent_of_strongest": null, "kinetic_energy_and_motion": "Cd 74%, Te 26%"}, {"frequency_cm-1": 67, "symmetry": "B1", "area_percent_of_strongest": null, "kinetic_energy_and_motion": "Cd 63%, Te 36%"}, {"frequency_cm-1": 78, "symmetry": "B2", "area_percent_of_strongest": null, "kinetic_energy_and_motion": "Cd 72%, Te 22%"}, {"frequency_cm-1": 84, "symmetry": "E", "area_percent_of_strongest": null, "kinetic_energy_and_motion": "Cd 88%"}, {"frequency_cm-1": 119, "symmetry": "A1", "area_percent_of_strongest": null, "kinetic_energy_and_motion": "Cd 100%"}, {"frequency_cm-1": 126, "symmetry": "B2", "area_percent_of_strongest": null, "kinetic_energy_and_motion": "Cd 57%, Te 43%"}, {"frequency_cm-1": 131, "symmetry": "E", "area_percent_of_strongest": null, "kinetic_energy_and_motion": "Te 61%, Cd 39%"}, {"frequency_cm-1": 145, "symmetry": "B1", "area_percent_of_strongest": null, "kinetic_energy_and_motion": "Te 64%, Cd 36%"}, {"frequency_cm-1": 146, "symmetry": "E", "area_percent_of_strongest": null, "kinetic_energy_and_motion": "Te 72%, Cd 28%"}, {"frequency_cm-1": 353, "symmetry": "E", "area_percent_of_strongest": null, "kinetic_energy_and_motion": "O 95%; stretches Cd–O"}, {"frequency_cm-1": 381, "symmetry": "E", "area_percent_of_strongest": null, "kinetic_energy_and_motion": "O 94%; stretches Cd–O"}, {"frequency_cm-1": 390, "symmetry": "B2", "area_percent_of_strongest": null, "kinetic_energy_and_motion": "O 90%; stretches Cd–O"}, {"frequency_cm-1": 413, "symmetry": "B1", "area_percent_of_strongest": null, "kinetic_energy_and_motion": "O 99%; stretches Cd–O"}], "optical_modes_by_where_symmetry_allows_them": {"Raman": "A1 + 3B1", "Raman and infrared": "3B2 + 6E", "neither Raman nor infrared": "2A2"}, "mean_electronic_permittivity": null}, "structure": {"cell": {"a": 5.796, "c": 11.328}, "sites": [["Cd", "8d", 0.1557, 0.25, 0.125], ["O", "4a", 0, 0, 0], ["Te", "4b", 0, 0, 0.5]], "relaxed_in": "r²SCAN", "starting_structure": "a calculated one from the Alexandria database"}, "ground_state": {"method": "r²SCAN", "program": "dft", "energy_above_hull_meV_per_atom": 125, "magnetic_order": "none"}, "notes_on_the_results": {"notes": ["In r²SCAN the crystal has almost no gap, so any laser would be in resonance.", "In r²SCAN the gap is only 0.07 eV, under our limit of 0.1 eV, below which the response to a field may not be converged.", "In r²SCAN the least direct gap is only 0.18 eV, under our limit of 0.7 eV, below which a response of third order depends strongly on the gap, and may not be converged. So the lines' areas, the permittivity and any longitudinal frequency are unsettled, and nothing that rests on them counts as a value.", "Its lines under 50 cm⁻¹ aren't counted among the strongest, in the shares or in the efficiencies. They lie close to the laser's own line, and their areas go nearly as the inverse square of an unsure frequency. As calculated, and in percent of the strongest line above 50 cm⁻¹, the area is 49 at 42 cm⁻¹.", "By the unsettled areas, the line of largest area above 50 cm⁻¹, at 119 cm⁻¹ and of symmetry A1, has an efficiency of 77553 × 10⁻⁹ per cm and steradian, and 72% of the area of all the transverse lines above 50 cm⁻¹. Together, they have 107466 × 10⁻⁹ per cm and steradian.", "In the vibration at 119 cm⁻¹, with the largest move of an atom taken as 0.1 Å, the first-order changes of length include +0.04 Å for Cd–O (2.22 Å long) and −0.07 Å for Cd–Te (2.84 Å long).", "With a least direct gap of only 0.18 eV in r²SCAN, the Raman strengths are rough, and in our test a gap of 1.2 eV gave ZnO the wrong strongest line. They grow fast as a gap narrows, so any error in the gap shows in them, and a laser of 2.33 eV that is near the real gap, or above it, gives other strengths, by resonance.", "Polar modes are given at their transverse frequencies, with only the Raman area that is scattered within about 15 cm⁻¹ of those. Their longitudinal and oblique waves scatter at other frequencies, up to 429 cm⁻¹, and are left out of the lines, the total and the shares.", "Spin–orbit coupling, which this spectrum leaves out, closes the crystal's calculated gap, and if it closes the real one these values don't hold.", "The remaining notes are on the crystal's structure and ground state.", "Spin–orbit coupling takes the ground state's density of states at the Fermi level from 0.00 to 0.05 per eV per atom."]}, "run_times": {"this_property": ["r²SCAN DFPT Γ-point phonons with their ground state (8 atoms, 432 k-points): 13 min on 16 vCPUs (AMD EPYC).", "r²SCAN DFPT Γ-point phonons, permittivity and Born charges with their ground state (8 atoms, 200 k-points, 11×11×11 k-mesh for the density and further k-points of its own for the field's response): 83 s on 16 vCPUs (AMD EPYC).", "r²SCAN DFPT Raman tensors and χ⁽²⁾ with their ground state (8 atoms, 4×4×4 k-mesh, 13×13×13 k-mesh for the density and further k-points of its own for the field's response): 5.3 min on 16 vCPUs (AMD EPYC).", "Together these used 5.1 vCPU-hours."]}}